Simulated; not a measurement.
{"formula": "BaTe2F10", "space_group": "C2/c", "property": "Seebeck coefficient against doping and temperature", "of": {"carriers": "holes"}, "method": {"name": "Boltzmann equation at a constant relaxation time, on HSE06's bands with spin–orbit coupling, as our own script fitted them to its levels and r²SCAN's", "program": "The DFT code and BoltzTraP2 26.3.1", "known_error": "In our only tests with gaps over 1 eV in r²SCAN, on three oxides and TiCoSb, whose gaps reach 2.2 eV, it fell short of all 14 measured coefficients, typically by a third."}, "notes": ["BoltzTraP2 interpolated the bands from 204 k-points that symmetry leaves distinct, and misses further points near the edges by about 1 meV.", "Each mass is that of one parabolic band with as many holes and the same conductivity or Seebeck coefficient.", "While one sign of carrier conducts, the coefficient depends on how the relaxation time changes with energy, and not on its length. The second set of values has scattering in proportion to the density of states, which in doped crystals missed measurements by more, nearly always falling short, and sometimes had the wrong sign.", "Doping only moves the Fermi level in the static crystal's bands, which is crude at 10²¹ per cm³. Phonon drag and polarons are left out, and whether the crystal can be so doped or so heated isn't calculated.", "The remaining notes are on the crystal's structure and ground state.", "The gap of a halide in r²SCAN+rVV10 is typically 25 to 35% too narrow, by our tests."], "caution": "Some of these results are doubtful; see the notes after them.", "structure": {"cell": {"a": 17.112, "b": 4.816, "c": 9.992, "beta": 111.54}, "sites": [["Ba", "4e", 0, 0.04, 0.25], ["Te", "8f", 0.1606, 0.452, 0.5642], ["F", "8f", 0.061, 0.2538, 0.555], ["F", "8f", 0.0737, 0.4389, 0.8695], ["F", "8f", 0.1094, 0.2747, 0.1522], ["F", "8f", 0.1676, 0.0968, 0.4625], ["F", "8f", 0.2024, 0.2612, 0.7485]], "relaxed_in": "r²SCAN+rVV10", "starting_structure": "a calculated one from the Materials Project"}, "values": {"net_doping_per_cm3": [1e+18, 1e+19, 1e+20, 1e+21], "seebeck_coefficient_microvolt_per_K": {"300 K": [726, 528, 332, 153], "600 K": [790, 591, 393, 194], "900 K": [814, 615, 417, 217]}, "seebeck_coefficient_with_scattering_by_density_of_states_microvolt_per_K": {"300 K": [651, 453, 259, 97], "600 K": [754, 556, 359, 173], "900 K": [810, 612, 414, 222]}, "seebeck_coefficient_by_axis_microvolt_per_K": {"best conducting": {"300 K": [737, 539, 344, 163], "600 K": [792, 594, 395, 195], "900 K": [806, 608, 409, 206]}, "second": {"300 K": [705, 507, 310, 129], "600 K": [787, 589, 391, 199], "900 K": [844, 646, 448, 256]}, "third": {"300 K": [662, 463, 266, 77], "600 K": [745, 547, 349, 160], "900 K": [805, 606, 409, 219]}}, "conductivity_over_relaxation_time_1e18_per_ohm_m_s": {"300 K": [0.0087, 0.086, 0.85, 7.6], "600 K": [0.0062, 0.062, 0.61, 5.7], "900 K": [0.0048, 0.048, 0.48, 4.4]}, "conductivity_over_relaxation_time_by_axis_1e18_per_ohm_m_s": {"best conducting": {"300 K": [0.019, 0.19, 1.9, 18], "600 K": [0.014, 0.14, 1.4, 13], "900 K": [0.011, 0.11, 1.1, 10]}, "second": {"300 K": [0.0055, 0.055, 0.54, 4.3], "600 K": [0.0035, 0.034, 0.34, 3.0], "900 K": [0.0028, 0.028, 0.28, 2.7]}, "third": {"300 K": [0.0016, 0.015, 0.15, 0.89], "600 K": [0.00069, 0.0069, 0.067, 0.53], "900 K": [0.00047, 0.0047, 0.046, 0.41]}}, "fermi_level_below_the_valence_band_top_eV": {"300 K": [-0.15, -0.09, -0.03, 0.04], "600 K": [-0.37, -0.25, -0.13, 0.0], "900 K": [-0.6, -0.42, -0.24, -0.05]}, "conductivity_mass_in_electron_masses": {"300 K": [3.3, 3.3, 3.3, 3.7], "600 K": [4.5, 4.5, 4.6, 5.0], "900 K": [5.9, 5.9, 5.9, 6.4]}, "seebeck_mass_in_electron_masses": {"300 K": [6.1, 6.1, 6.1, 6.3], "600 K": [5.0, 5.0, 4.9, 4.6], "900 K": [4.0, 4.0, 4.0, 3.7]}, "highest_power_factor_over_relaxation_time_1e10_W_per_m_K2_s": {"300 K": 18, "600 K": 21, "900 K": 21}, "doping_at_that_power_factor_per_cm3": {"300 K": 9e+20, "600 K": 1e+21, "900 K": 1e+21}, "seebeck_coefficient_at_that_power_factor_microvolt_per_K": {"300 K": 159, "600 K": 194, "900 K": 217}, "gap_of_these_bands_eV": 6.46}, "ground_state": {"method": "r²SCAN+rVV10", "program": "dft", "energy_above_hull_meV_per_atom": 0, "magnetic_order": "none"}, "notes_on_the_results": {"notes": ["The bands are r²SCAN's, corrected by a fit to HSE06's own levels at 36 k-points. Near the edges the fit misses a point that is left out of it by about 2 meV, on average.", "The bands have a gap of 6.46 eV, against a gap of 5.55 eV in r²SCAN with spin–orbit coupling.", "Within 0.3 eV of their top, the valence bands have maxima at a point near k = (0, 0.26, 0) (2 valleys), at Γ (one valley, 0.07 eV lower), at a point near k = (1, 0.26, −0.5) (2 valleys, 0.08 eV lower) and at a point near k = (0.71, 0.45, 0.15) (2 valleys, 0.27 eV lower). Here k is in the reciprocal axes of the conventional cell. Valleys with a barrier of under 15 meV between them count as one.", "The values without an axis are for grains of all orientations side by side. In so low a symmetry the axes are the conductivity's principal ones, which are found anew at each doping and temperature. It can conduct under 5% as well along the third as it does at best, so the coefficient there is of little use.", "The highest power factor is sought among the dopings of 10¹⁷ to 10²¹ per cm³ that give the coefficient the carriers' own sign, and leave the Fermi level within 0.5 eV of the gap. At 600 and 900 K it is still rising at one of those limits."]}, "run_times": {"this_property": ["r²SCAN single point (26 atoms, 30 k-points): 13 s on 4 vCPUs (AMD EPYC).", "r²SCAN single point (26 atoms, 108 k-points): 18 s on 16 vCPUs (AMD EPYC).", "r²SCAN single point with band energies, 3 runs (26 atoms, 30 k-points): from 12 s (bands at 33 k-points) to 14 s (bands at 67 k-points) on 16 vCPUs (AMD EPYC), summing to 39 s.", "r²SCAN+SOC single point with band energies, 7 runs (26 atoms, 30 k-points): from 21 s (bands at 6 k-points) to 80 s (bands at 59 k-points) on 16 vCPUs (AMD EPYC), summing to 6.0 min.", "Gaussian-process model of a hybrid's correction to the bands, 3 runs: 1 to 2 s each on 4 vCPUs (AMD EPYC), summing to 5 s.", "HSE06+SOC single point with band energies, 5 runs (26 atoms, 12 k-points, bands at 6 k-points, light settings): 83 s to 1.7 min each on 32 vCPUs (AMD EPYC), summing to 7.5 min.", "BoltzTraP2, band interpolation and Boltzmann transport (26 atoms, 10 bands, 204 irreducible k-points): 5 s on 4 vCPUs (AMD EPYC).", "BoltzTraP2, band interpolation and search for valleys (26 atoms, 10 bands, 204 irreducible k-points): 3 s on 4 vCPUs (AMD EPYC).", "Together these used 5.9 vCPU-hours."]}}